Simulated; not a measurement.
{"material": "amorphous SiO₂/largely crystalline HfO₂ with an oxide layer of 75% Ge and 25% B", "family": "dipole layers between amorphous silica and largely crystalline hafnia", "design": {"dopant": "Ge", "codopant": "B", "share": 25}, "added_cations_1e14_per_cm2": {"B": 1.81, "Ge": 5.44}, "method": "Learned potentials made this structure. NEP89 quenched the two films, and PET-MAD relaxed them, and then, with every mass set to 25 u, melted the middle of the stack at 5000 K, held it at 3200 K for 4.5 ps, cooled it to 1400 K in 9 ps and then to 100 K, and relaxed it. r²SCAN at 500 eV (PAW, Γ point, dipole correction) then relaxed it for up to 12 steps, towards 0.12 eV/Å. Atoms tagged 0 stayed where the potentials put them, and those tagged 2 moved as one body. The undoped stacks' and crystalline oxides' values were calculated beforehand in the DFT code, with the same PAW files. A threshold shift is the vacuum step of a blank, which is the same stack with a layer of HfO₂, less this stack's.", "check_against_measurements": "This method missed its check: for six elements, differences between mean shifts were 0.32 V off, where 0.25 was allowed and predicting no change gives 0.44. That supports a large change's direction, and not its size. The other quantities are unchecked. No measured shift was compared for B. No measured shift was compared for Ge.", "limits": "There is no silicon channel, gate metal or fixed charge, and the layer was put at the interface by hand. The potentials have no explicit long-range electrostatics. PET-MAD's energies favour large dipoles more than r²SCAN's do, so it probably exaggerates differences between layers. The slab's free faces can set its gap. The melt's height is fixed by an assumed volume for each oxide, which the added thickness mostly repeats.", "note": "This is one small glass. Its step scatters from glass to glass by 0.6 to 1.2 V, depending on the layer, so only the mean of many is a prediction. A state's shares are as the DFT code divides it among the atoms, and another division would give other shares.", "zero_of_the_shifts": "The blank only adds HfO₂ to HfO₂, which should shift nothing, yet its vacuum step lies 0.26 ± 0.05 V from that of the stack with no layer, for an unknown cause. So the zero of these shifts is unsure by about that much, and those from the blank were mostly more negative than the measured ones. This layer's mean shift is negative from the blank and positive from the stack with no layer, so the calculation doesn't show which way it moves a threshold.", "threshold_shift_of_all_cells_V": {"mean": -0.161, "standard_error": 0.087, "cells": 124, "mean_from_the_stack_with_no_layer": 0.099}, "r2SCAN": {"vacuum_step_hafnia_less_silica_eV": -0.638, "slab_gap_eV": 3.659, "highest_filled_state_shares": {"O": 0.95, "Si": 0.0, "Hf": 0.05, "Ge": 0.0, "B": 0.0}, "lowest_empty_state_shares": {"O": 0.58, "Si": 0.02, "Hf": 0.16, "Ge": 0.22, "B": 0.02}, "threshold_shift_V": -0.954, "largest_force_left_eV_per_angstrom": 0.04, "dopants": {"B": {"effective_coordination_number": 2.93, "oxygen_bond_angstrom": 1.366, "share_of_its_oxygens_on_Si": 0.17, "share_of_its_oxygens_on_Hf": 0.83}, "Ge": {"effective_coordination_number": 4.16, "oxygen_bond_angstrom": 1.765, "share_of_its_oxygens_on_Si": 0.17, "share_of_its_oxygens_on_Hf": 0.75}}, "Si_O_Si_bridges": 45, "oxygens_on_one_Si": 6, "O_O_bonds": 0}, "structure_from_the_learned_potentials": {"cell_angstrom": [10.5, 10.5, 29.0], "elements": "O O O Si O Si O Si O O O Si Si O Si O Si O O Si O O O Si Si O O O Si Si O Si O Si O Si O Si O Si O O Si O Si O O O O Si O O O O O O O O O O Si O Si O Si O O O O O Si O O O O O Hf O Hf Hf Hf Hf O O O O Hf O O Hf O O Hf O O Hf O O Hf O O O Hf O O O O Hf O Hf Hf O O O Hf O Hf O Hf O Hf O O Hf O O O O O O O O O O Hf Hf O Hf O Hf O O Hf O O O O O Ge O O O O B Ge Ge O O O O O Ge O O Ge Ge B", "tags": "00010110010111000001011011011100011010101001101101001010110000110101000111112111221121212222221222112111212122122211121211122221211211212212211211111111111111111111111", "positions_angstrom": [[5.747, 2.725, 7.71], [1.735, 3.892, 5.741], [0.318, 4.396, 7.887], [6.315, 3.03, 9.165], [6.294, 5.914, 7.57], [4.78, 1.191, 13.185], [1.982, 3.7, 13.159], [0.259, 4.372, 6.26], [9.318, 0.576, 5.479], [10.391, 7.315, 14.93], [5.131, 6.697, 5.474], [9.549, 8.535, 11.197], [0.79, 4.964, 9.331], [1.734, 4.042, 10.351], [8.843, 1.992, 6.139], [10.344, 5.91, 5.857], [7.461, 5.685, 8.672], [9.013, 8.357, 6.119], [1.593, 8.544, 7.843], [6.672, 7.99, 10.625], [6.5, 4.325, 5.519], [5.654, 8.888, 9.751], [9.847, 9.815, 12.146], [5.953, 2.95, 6.12], [1.588, 7.928, 9.324], [6.459, 5.637, 13.384], [3.918, 0.04, 8.706], [9.965, 5.31, 10.22], [10.124, 5.743, 11.79], [4.217, 8.953, 9.049], [9.634, 3.344, 5.65], [9.035, 6.769, 6.321], [1.346, 0.962, 8.512], [2.212, 4.604, 11.84], [6.105, 0.664, 12.384], [6.416, 5.857, 5.94], [0.276, 8.39, 10.146], [2.049, 9.017, 6.361], [5.079, 3.65, 10.011], [10.226, 0.905, 8.542], [7.006, 6.508, 10.001], [4.352, 7.884, 7.812], [3.193, 3.701, 6.469], [1.626, 6.33, 9.123], [4.86, 3.613, 11.607], [0.735, 9.336, 5.503], [2.98, 8.44, 9.997], [9.393, 4.601, 12.654], [9.304, 1.963, 7.708], [7.013, 1.79, 11.661], [8.743, 6.346, 7.894], [9.842, 10.011, 7.816], [1.235, 5.885, 12.078], [4.4, 3.028, 5.556], [8.09, 8.798, 10.557], [3.531, 5.275, 6.95], [6.45, 3.306, 12.179], [3.77, 10.454, 13.457], [7.236, 1.981, 5.804], [2.794, 10.474, 6.468], [9.833, 9.723, 6.216], [7.792, 6.409, 5.366], [9.853, 0.878, 11.732], [6.881, 1.776, 10.047], [3.943, 6.858, 6.576], [9.893, 1.019, 10.126], [7.516, 4.09, 8.989], [9.44, 7.176, 12.065], [2.828, 7.73, 5.763], [3.059, 2.506, 7.591], [2.815, 0.906, 7.821], [5.982, 7.932, 12.079], [6.552, 0.452, 19.011], [5.77, 2.357, 17.199], [9.508, 5.793, 19.592], [2.254, 3.416, 20.002], [0.384, 5.569, 23.204], [3.742, 4.948, 17.881], [1.55, 1.501, 16.92], [0.411, 4.078, 19.389], [2.134, 8.233, 22.099], [7.382, 5.569, 23.204], [9.084, 3.384, 20.063], [9.154, 5.042, 15.435], [7.384, 6.822, 21.62], [10.476, 0.432, 15.809], [9.133, 8.232, 22.102], [5.206, 3.204, 19.809], [7.381, 4.098, 21.816], [5.63, 2.982, 22.106], [0.382, 9.348, 21.816], [9.131, 4.421, 23.631], [7.384, 0.317, 23.21], [7.381, 1.571, 21.628], [5.216, 1.999, 14.513], [0.383, 0.316, 23.21], [5.637, 9.67, 23.631], [2.133, 4.419, 23.634], [0.509, 8.904, 15.881], [3.438, 7.882, 17.384], [7.385, 9.35, 21.813], [7.776, 4.214, 17.926], [7.758, 4.985, 19.884], [5.899, 5.543, 19.336], [5.628, 1.614, 23.582], [0.04, 4.792, 17.436], [2.131, 6.862, 23.572], [0.254, 7.351, 19.426], [5.632, 6.864, 23.574], [3.881, 5.569, 23.202], [7.905, 4.529, 13.914], [3.879, 4.096, 21.814], [9.131, 9.668, 23.634], [9.134, 1.612, 23.582], [3.561, 5.034, 19.842], [1.689, 5.777, 19.533], [7.167, 9.157, 19.397], [2.13, 1.609, 23.585], [3.691, 6.354, 16.168], [5.63, 4.424, 23.628], [4.83, 1.428, 18.92], [0.173, 2.425, 18.028], [8.837, 9.486, 16.057], [2.13, 2.979, 22.109], [0.382, 6.821, 21.619], [3.883, 6.822, 21.619], [2.135, 9.667, 23.629], [7.597, 2.974, 15.161], [9.135, 6.862, 23.576], [9.119, 8.466, 19.914], [1.959, 8.408, 19.845], [0.382, 1.569, 21.627], [5.505, 5.412, 16.063], [1.911, 5.689, 15.682], [9.131, 2.981, 22.108], [5.713, 4.374, 17.664], [3.88, 1.57, 21.627], [5.635, 8.233, 22.1], [4.105, 2.272, 12.151], [3.885, 0.316, 23.209], [3.887, 9.349, 21.815], [0.357, 7.476, 17.401], [9.21, 3.36, 16.711], [0.383, 4.096, 21.817], [0.555, 1.515, 12.585], [7.062, 7.938, 14.672], [3.84, 4.849, 11.886], [5.698, 8.241, 20.091], [2.846, 9.094, 18.485], [3.232, 1.887, 17.682], [2.302, 1.272, 14.789], [3.922, 10.205, 19.134], [0.421, 2.887, 15.415], [9.176, 0.324, 16.184], [6.463, 1.667, 15.749], [7.108, 8.956, 16.048], [8.398, 1.31, 16.645], [6.226, 10.422, 15.682], [2.035, 9.396, 14.704], [4.272, 7.254, 14.442], [6.954, 8.278, 17.596], [5.802, 7.224, 13.666], [8.509, 1.662, 12.218], [1.609, 9.978, 17.484], [1.178, 2.412, 13.927], [0.221, 5.996, 16.08], [2.698, 10.473, 14.296]]}, "structure_after_r2SCAN": {"cell_angstrom": [10.5, 10.5, 29.0], "elements": "O O O Si O Si O Si O O O Si Si O Si O Si O O Si O O O Si Si O O O Si Si O Si O Si O Si O Si O Si O O Si O Si O O O O Si O O O O O O O O O O Si O Si O Si O O O O O Si O O O O O Hf O Hf Hf Hf Hf O O O O Hf O O Hf O O Hf O O Hf O O Hf O O O Hf O O O O Hf O Hf Hf O O O Hf O Hf O Hf O Hf O O Hf O O O O O O O O O O Hf Hf O Hf O Hf O O Hf O O O O O Ge O O O O B Ge Ge O O O O O Ge O O Ge Ge B", "tags": "00010110010111000001011011011100011010101001101101001010110000110101000111112111221121212222221222112111212122122211121211122221211211212212211211111111111111111111111", "positions_angstrom": [[5.747, 2.725, 7.71], [1.735, 3.892, 5.741], [0.318, 4.396, 7.887], [6.315, 3.035, 9.16], [6.294, 5.914, 7.57], [4.624, 1.022, 12.995], [1.983, 3.578, 13.151], [0.259, 4.372, 6.26], [9.318, 0.576, 5.479], [10.284, 7.081, 14.745], [5.131, 6.697, 5.474], [9.542, 8.478, 11.182], [0.781, 4.951, 9.336], [1.705, 3.998, 10.336], [8.843, 1.992, 6.139], [10.344, 5.91, 5.857], [7.461, 5.685, 8.672], [9.013, 8.357, 6.119], [1.593, 8.544, 7.843], [6.66, 7.987, 10.604], [6.5, 4.325, 5.519], [5.669, 8.896, 9.713], [9.853, 9.746, 12.145], [5.953, 2.95, 6.12], [1.593, 7.914, 9.322], [6.274, 5.486, 13.148], [3.918, 0.04, 8.706], [9.943, 5.279, 10.203], [10.051, 5.663, 11.793], [4.218, 8.955, 9.045], [9.634, 3.344, 5.65], [9.035, 6.769, 6.321], [1.346, 0.962, 8.512], [2.16, 4.514, 11.849], [5.963, 0.5, 12.206], [6.416, 5.857, 5.94], [0.27, 8.362, 10.131], [2.049, 9.017, 6.361], [5.087, 3.678, 9.996], [10.226, 0.905, 8.542], [7.002, 6.505, 9.992], [4.352, 7.884, 7.812], [3.193, 3.701, 6.469], [1.628, 6.314, 9.135], [4.803, 3.544, 11.576], [0.735, 9.336, 5.503], [2.984, 8.431, 9.99], [9.245, 4.526, 12.594], [9.304, 1.963, 7.708], [6.919, 1.651, 11.601], [8.743, 6.346, 7.894], [9.842, 10.011, 7.816], [1.155, 5.762, 12.122], [4.4, 3.028, 5.556], [8.084, 8.784, 10.554], [3.531, 5.275, 6.95], [6.371, 3.15, 12.166], [3.557, 10.324, 13.205], [7.236, 1.981, 5.804], [2.794, 10.474, 6.468], [9.833, 9.723, 6.216], [7.792, 6.409, 5.366], [9.778, 0.796, 11.694], [6.854, 1.742, 9.988], [3.943, 6.858, 6.576], [9.827, 0.956, 10.098], [7.516, 4.09, 8.989], [9.402, 7.117, 12.027], [2.828, 7.73, 5.763], [3.059, 2.506, 7.591], [2.815, 0.906, 7.821], [5.926, 7.913, 12.031], [6.315, 0.131, 18.755], [5.591, 2.076, 16.995], [9.254, 5.487, 19.422], [1.998, 3.106, 19.814], [0.11, 5.242, 23.02], [3.532, 4.737, 17.699], [1.324, 1.256, 16.762], [0.161, 3.776, 19.247], [1.862, 7.907, 21.915], [7.109, 5.243, 23.02], [8.814, 3.073, 19.877], [8.955, 4.874, 15.329], [7.111, 6.495, 21.436], [10.287, 0.212, 15.542], [8.86, 7.906, 21.918], [4.931, 2.881, 19.606], [7.108, 3.771, 21.632], [5.357, 2.655, 21.922], [0.109, 9.021, 21.632], [8.858, 4.095, 23.447], [7.111, -0.01, 23.026], [7.108, 1.244, 21.444], [5.072, 1.748, 14.357], [0.11, -0.01, 23.026], [5.364, 9.343, 23.447], [1.86, 4.093, 23.449], [0.351, 8.676, 15.692], [3.18, 7.66, 17.193], [7.112, 9.024, 21.628], [7.538, 3.97, 17.742], [7.504, 4.682, 19.721], [5.638, 5.214, 19.186], [5.355, 1.287, 23.398], [-0.147, 4.539, 17.287], [1.858, 6.535, 23.387], [-0.005, 7.041, 19.249], [5.36, 6.538, 23.39], [3.608, 5.243, 23.018], [7.706, 4.398, 13.802], [3.606, 3.77, 21.63], [8.858, 9.342, 23.45], [8.861, 1.285, 23.398], [3.312, 4.737, 19.67], [1.448, 5.481, 19.377], [6.915, 8.864, 19.258], [1.857, 1.283, 23.4], [3.519, 6.123, 16.008], [5.357, 4.097, 23.444], [4.608, 1.132, 18.684], [-0.069, 2.166, 17.859], [8.696, 9.237, 15.987], [1.858, 2.652, 21.924], [0.109, 6.494, 21.434], [3.61, 6.495, 21.434], [1.862, 9.341, 23.445], [7.437, 2.78, 14.976], [8.862, 6.536, 23.392], [8.86, 8.144, 19.74], [1.688, 8.119, 19.665], [0.109, 1.243, 21.442], [5.313, 5.117, 15.862], [1.742, 5.456, 15.539], [8.858, 2.655, 21.923], [5.476, 4.084, 17.476], [3.607, 1.244, 21.442], [5.362, 7.907, 21.915], [4.021, 2.171, 11.983], [3.612, -0.01, 23.025], [3.614, 9.023, 21.631], [0.134, 7.216, 17.223], [8.999, 3.149, 16.558], [0.11, 3.77, 21.632], [0.479, 1.544, 12.425], [6.992, 7.63, 14.58], [3.784, 4.771, 11.888], [5.41, 7.968, 19.898], [2.581, 8.832, 18.333], [3.031, 1.64, 17.445], [2.15, 1.085, 14.65], [3.608, 9.982, 18.992], [0.257, 2.703, 15.296], [9.014, 0.088, 15.995], [6.346, 1.408, 15.566], [6.971, 8.697, 15.926], [8.215, 1.08, 16.424], [6.114, 10.153, 15.458], [1.887, 9.216, 14.522], [4.162, 7.115, 14.338], [6.75, 7.982, 17.446], [5.678, 7.071, 13.543], [8.393, 1.482, 12.198], [1.353, 9.728, 17.321], [1.092, 2.303, 13.843], [0.048, 5.775, 15.949], [2.528, 10.302, 14.107]]}, "run_times": ["melt and quench of 2 cells with the learned potential PET-MAD, 64 runs (167 atoms): 2,628 to 5,734 s each on 4 vCPUs (AMD EPYC, Intel Xeon).", "r²SCAN relaxation, 127 runs (167 atoms): 89 to 947 s each on 16 vCPUs (AMD EPYC, Intel Xeon).", "HSE06 single point, 4 runs (167 atoms): 550 to 1,149 s each on 16 vCPUs (AMD EPYC, Intel Xeon)."]}